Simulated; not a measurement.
{"formula": "Ti5NbBi2", "space_group": "P-4m2", "property": "surface energy and work function", "of": {"face": "(1 0 0)", "terminations": ["half a plane of Ti, with TiNbBi at 1.32 Å beneath it as cut", "half a plane of Ti, with Ti2Bi at 1.34 Å beneath it as cut"]}, "method": {"name": "r²SCAN on a slab", "program": "dft", "known_error": "In our r²SCAN tests on four faces of Fe and Ni, work functions were 0.25 to 1.0 eV too low, and Fe's mean surface energy matched measurement; other magnets' are untested."}, "notes": ["The slab was started in the crystal's magnetic order, and no other was tried at the face.", "The surface stress is rough: in our test on one face of a metal, it went from 0.8 to 1.9 N/m with the mesh and the thickness.", "The moments are sizes, for each element's outermost atoms, however deep those lie. Each is within a sphere whose radius is about 0.4 of its atom's shortest bond, so a change in that bond at the face changes the value by that alone.", "The cut leaves half of one plane on each side, and a face that ends in a whole plane can have very different values.", "The cut breaks 21.2 Ti–Ti (2.63 to 3.39 Å), 17.7 Ti–Bi (2.94 to 2.98 Å), 10.6 Ti–Nb (3.22 Å) and 3.5 Nb–Bi (3.01 Å) bonds per nm², for the two new faces together.", "The slab's two sides differ, so its energy and stress are their means, and any pair of numbers is in the order of the terminations.", "The slab is bare and stoichiometric. A learned potential (PET-OMat) chose its cut and starting positions, from which r²SCAN relaxed it, with its middle held. A reconstruction may have been missed, and no other thickness was tried.", "The values leave out spin–orbit coupling.", "The remaining notes are on the crystal's structure and ground state.", "r²SCAN can give a metal moments that are too large, or that the real one lacks, and can choose the wrong order."], "values": {"mean_surface_energy_J_per_m2": 1.5, "work_function_eV": [3.48, 3.48], "mean_tensile_surface_stress_averaged_over_directions_N_per_m": 1.6, "outer_atoms_move_out_from_slab_middle_A": [{"Ti": -0.14}, {"Ti": -0.2}], "moment_within_spheres_of_topmost_atoms_μB": [{"Ti": 1.22}, {"Ti": 1.26}], "their_moment_within_spheres_in_the_crystal_μB": [{"Ti": 0.68}, {"Ti": 0.68}]}, "structure": {"cell": {"a": 5.321, "c": 5.318}, "sites": [["Ti", "1a", 0, 0, 0], ["Ti", "4k", 0.2473, 0.5, 0.2643], ["Nb", "1d", 0, 0, 0.5], ["Bi", "2g", 0, 0.5, 0.7628]], "relaxed_in": "r²SCAN", "starting_structure": "a guess, made by putting other elements into another crystal's structure, and relaxing or resizing it with learned potentials", "slab": {"atoms": 32, "thickness_A": 10.6, "surface_cell": {"a": 7.52, "b": 7.52, "gamma": 90.0}}}, "ground_state": {"method": "r²SCAN", "program": "dft", "energy_above_hull_meV_per_atom": 26, "magnetic_order": "ferromagnetic"}, "notes_on_the_results": {"notes": ["Another cut of this face gives 1.52 J/m², as the mean of its two sides."]}, "run_times": {"this_property": ["The learned potential PET-OMat, first guess at the structure, which DFT may not use (8 atoms): 9 s on 4 vCPUs (AMD EPYC).", "The learned potential PET-OMat, screening and relaxations of candidate slabs, 3 runs (at most 96 atoms): from 35 s (1 face) to 2.6 min (12 faces) on 16 vCPUs, summing to 3.8 min.", "r²SCAN relaxation in a fixed cell, 6 runs (spin-polarised, cell with vacuum): from 71 s (16 atoms, 49 k-points, 7 steps) to 4.2 min (32 atoms, 25 k-points, 7 steps) on 16 vCPUs (Intel Xeon), summing to 17 min.", "r²SCAN single point, 11 runs (spin-polarised): from 33 s (8 atoms, 1,573 k-points) to 8.6 min (32 atoms, 64 k-points, cell with vacuum) on 16 vCPUs (Intel Xeon), summing to 35 min.", "Together these used 15 vCPU-hours.", "These runs were for 6 cuts of its faces together."]}}